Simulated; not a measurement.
{"formula": "La6GeP2Se3", "space_group": "C2/m", "property": "electric field gradients and quadrupole couplings", "method": {"name": "r²SCAN+rVV10", "program": "dft", "known_error": "In our tests on 74 crystals, 83 quadrupole couplings of various elements lay typically 10% from the measured ones, and within 25% four times in five, though small ones can be far off."}, "notes": ["The gradients are for atoms at rest. Vzz is the tensor's principal value of largest size. A coupling is the size of eQVzz/h, for the isotope's tabulated quadrupole moment Q (Stone, IAEA, INDC(NDS)-0833, 2021). A site's number counts its element's sites in the structure's order."], "caution": "Some of these results are doubtful; see the notes after them.", "structure": {"cell": {"a": 18.858, "b": 4.307, "c": 8.661, "beta": 103.74}, "sites": [["La", "4i", 0.1644, 0, 0.0922], ["La", "4i", 0.1701, 0, 0.5745], ["La", "4i", 0.4967, 0, 0.7546], ["Ge", "2a", 0, 0, 0], ["P", "4i", 0.3321, 0, 0.6648], ["Se", "2c", 0, 0, 0.5], ["Se", "4i", 0.3332, 0, 0.1678]], "relaxed_in": "r²SCAN+rVV10", "starting_structure": "a calculated one from the Alexandria database"}, "values": {"sites": {"La1": {"Vzz_1e21_V_per_m2": -2.98, "asymmetry": 0.02, "Vzz_axis": "along its bonds to Ge and Se", "isotope": "139La", "quadrupole_coupling_size_MHz": 14.8, "highest_NQR_line_MHz": 3.18}, "La2": {"Vzz_1e21_V_per_m2": 0.3, "asymmetry": 0.73, "Vzz_axis": "at 85° to its shortest bond (to P)", "isotope": "139La", "quadrupole_coupling_size_MHz": 1.48, "highest_NQR_line_MHz": 0.299}, "La3": {"Vzz_1e21_V_per_m2": 2.95, "asymmetry": 0.27, "Vzz_axis": "along its bonds to P and Se", "isotope": "139La", "quadrupole_coupling_size_MHz": 14.7, "highest_NQR_line_MHz": 3.12}, "Ge": {"Vzz_1e21_V_per_m2": 0.7, "asymmetry": 0.72, "isotope": "73Ge", "quadrupole_coupling_size_MHz": 3.33, "highest_NQR_line_MHz": 0.531}, "P": {"Vzz_1e21_V_per_m2": 0.53, "asymmetry": 0.42}, "Se1": {"Vzz_1e21_V_per_m2": -1.6, "asymmetry": 0.2}, "Se2": {"Vzz_1e21_V_per_m2": -1.28, "asymmetry": 0.12}}}, "ground_state": {"method": "r²SCAN+rVV10", "program": "dft", "energy_above_hull_meV_per_atom": 2, "magnetic_order": "none"}, "notes_on_the_results": {"notes": ["At La2, a coarser mesh of k-points changes the gradient by 8%.", "At Ge, P, Se1 and Se2, a coarser mesh of k-points may change the gradient by up to a quarter, or by 0.04 × 10²¹ V/m² where it is small."]}, "run_times": {"this_property": ["r²SCAN+rVV10 single point with electric field gradients, 2 runs (12 atoms): 19 s (288 k-points) and 25 s (600 k-points) on 16 vCPUs (AMD EPYC)."]}}